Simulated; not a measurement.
{"title": "Cl• breaking the last Si–Ge back bond of (*Ge)SiCl₃, from the Si side, on Si(100)-(2×1), with one Cl on each dimer atom (after 2 Cl₂)", "sort": "a radical's attack on the last back bond", "process": "chemical etching, by neutral molecules or atoms in a vacuum, with no ions, light or solvent", "equation": "(*Ge)SiCl₃ + Cl(g) → *Ge• + SiCl₄(g)", "notation": "A star marks an atom that is bound to the rest of the solid, a dot a dangling bond, and (g) one molecule or atom in the gas.", "surface": "Si(100)-(2×1), with one Cl on each dimer atom. Ge took the place of two of the Si atoms that bind the reacting atom to the solid. The surface had already been through (*Ge)₂(*SiCl)SiCl + Cl₂(g) → (*Ge)₂SiCl₂ + *SiCl₂. Then came (*Ge)₂SiCl₂ + Cl₂(g) → (*Ge)SiCl₃ + *GeCl. Each earlier step gave the lowest such product that a search found, whatever its barrier.", "molecules": ["Cl, chlorine atom"], "series": [{"series": "A radical breaks one of a surface atom's bonds (the etchant: Cl; the surface: Si(100)-(2×1), with one Cl on each dimer atom; the site: 1; the atom's end groups: Cl₃; the atom's bonds to the solid: 1; the atom that the radical attacks: the reacting one; the earlier steps: 2 × Cl₂; the kind of bond: one to the solid)", "what_changes": "the atom's replaced neighbours", "here": "2 Ge, bond to *Ge (a back bond)"}, {"series": "A radical breaks one of a surface atom's bonds (the etchant: Cl; the surface: Si(100)-(2×1), with one Cl on each dimer atom; the site: 1; the atom's end groups at first: Cl; the atom that the radical attacks: the reacting one; the atom's replaced neighbours: 2 Ge; the kind of bond: one to the solid; the earlier steps' gas: Cl₂)", "what_changes": "the number of earlier steps on that atom, and where an atom has unlike bonds the one that breaks", "here": "2, (*Ge)SiCl₃, bond to *Ge (a back bond)"}, {"series": "A radical breaks one of a surface atom's bonds (the etchant: X; the surface: Si(100)-(2×1), with one X on each dimer atom; the site: 1; the bond: to *Ge (a back bond); the atom's end groups: X₃; the atom's bonds to the solid: 1; the atom that the radical attacks: the reacting one; the earlier steps: 2 × X₂; the atom's replaced neighbours: 2 Ge)", "what_changes": "the halogen X", "here": "Cl"}], "method": {"slab": "The slab was cut from the bulk crystal, with 7 atomic layers and an H-capped back. The lowest 2 layers and their H are held. For this record DFT relaxed all but the 32 held atoms of the slab's 84 (Ge₂Si₅₄H₁₆Cl₁₂), in a periodic cell of 10.87 by 10.87 Å at 90° (1.18 nm²) that is 27.5 Å high.", "dft": "Plane-wave PAW DFT, with a cutoff of 510 eV (around which the plane waves fade out), a 2×2 mesh of k-points shifted from Γ by 0.5 and 0.5 of a step, Gaussian smearing of 0.01 eV and a dipole correction. Each gas is one molecule in a box, at the same cutoff. Structures were converged on r²SCAN+rVV10's own forces, to 0.03 eV/Å unless a doubt says otherwise, by our optimiser, in which a learned potential only chooses the next point. Each energy is then a single point with a search for lower electronic states, magnetic ones included. The values in HSE06-D3(BJ), rev-vdW-DF2 and RPBE are such single points on r²SCAN+rVV10's structures, and not those methods' own minima or saddles. RPBE has no dispersion term, so can put a state that dispersion binds, as it does a large adsorbed molecule, far too high.", "search": "Paths were searched with the potential PET-MAD (PET-MAD-S 1.6, learned from r²SCAN without spin), with D3(BJ) added. From 1 choice of reacting atoms it relaxed 95 poses with the bonds half made, tried to climb from 1 of them to saddles, and drove the bonds from 10 other starts, and found 11 paths, repeats included. 2 of the lowest paths were then tried in DFT. The record gives one that runs downhill from the gas if there is one, and otherwise the lowest, preferring those without side reactions. Each saddle has a negative curvature in DFT, and was followed down on both sides. A lower path, or another reaction altogether, may exist. Any barrier between the gas and the path's start wasn't searched for in DFT. Beside those counts, a second search from 21 new starts, with another learned potential, offered DFT one further path. The path that is given came from it. Paths that begin after some other reaction were refused. The lowest product was also sought by a second search, from new starts. In a further try DFT led the etchant to the bond along 5 open lines, which PET-MAD had helped to choose. On a line, one of the etchant's atoms was held near points 0.2 Å apart while the rest relaxed roughly, and was then let go. Saddles were sought freely from the humps of any line that ended as asked. Of 5 starts, 5 gave the step's new bonds with no other change, and none took the etchant to another atom or bond. That gave no sound path that is over 0.1 eV lower.", "clusters": "A value “on a cluster” is the slab's in HSE06-D3(BJ), plus the named method's less HSE06-D3(BJ)'s on H9Cl4GeSi4, which is cut from each structure around the reacting atoms, with H on its 9 cut bonds. A gas is its own cluster. Those runs are the DFT code's, all-electron and scalar-relativistic, with the functionals in x2c-TZVPPall with added diffuse functions, and with no counterpoise correction. CCSD(T) is on restricted Hartree–Fock orbitals, with a frozen core and frozen natural orbitals, in x2c-TZVPPall, and MP2 adds the step to x2c-QZVPPall with diffuse functions, without extrapolating. Whatever the cluster leaves out, such as most of a molecule's binding by dispersion, stays the hybrid's. As a test of the cut, the change from r²SCAN+rVV10 to HSE06-D3(BJ) in the barrier differs by 0.07 eV between cluster and slab, or 18% of that value.", "zero_point_terms": "They are harmonic, from the vibrations of 9 atoms at and around the reacting bonds, with all the others held.", "warnings": "The optimiser's points go through the program's interface for dynamics, which can warn of a trajectory's energy whenever the search jumps to an unrelated structure. A real change of electronic state at a given structure shows against its single point, and is then listed as a doubt."}, "known_errors": ["For five abstractions of H from silanes and germane by H or Br atoms in the gas, whose measured activation energies are 0.03 to 0.22 eV, r²SCAN+rVV10 and HSE06-D3(BJ) gave no barrier, and CCSD(T) on r²SCAN+rVV10's paths was 67% too low, so all missed our mark. The highest step of one atom's removal didn't predict the measured activation energies of eight whole etches of Si and SiO₂, and missed our mark. Three of those, all by halogens or their atoms, had a stage for which no path to a stable product was found, and the other five were off by 0.8 eV on average (about 80%).", "In a random 44 steps with a whole barrier, a harder search from another seed moved that by a mean 0.04 eV (3%), and lowered no highest saddle by over 0.05 eV, but in two it found only a barrier 0.3 or 0.5 eV (5 or 48%) higher. Of eight with a partial or stray path, it lowered one by 1.05 eV (75% of those barriers' mean). Of 11 with no barrier, it gave a saddle in one. ", "Energies are electronic ones, extrapolated to no smearing, with no zero-point, thermal or entropy terms and no spin–orbit coupling. They hold for this slab and coverage, and the slab's size wasn't varied for this case.", "A surface that earlier steps prepared may not be in its lowest form. ", "The earlier steps leave the group in a pit, where its neighbours' new atoms can press on it, and its leaving relieves that strain. ", "A radical's barrier depends on the side from which it comes, and even a harder search can miss the best side. "], "doubts": ["Semilocal DFT spreads an unpaired electron too widely, which usually lowers a radical's barriers, and can remove them.", "Spin–orbit coupling is left out. It lowers a free halogen atom more than a bound one, so energies from the gas are too low, slightly for Cl and most for I.", "Some of these results are doubtful; see the notes after them."], "reacting_bonds": {"mechanism_searched": "The radical binds to the reacting Si atom, and the bond parts. An attack on the bond's other atom is another step.", "site_and_mechanism": "directly", "bonds_to_form": ["Si49–Cl85"], "bonds_to_break": ["Si49–Ge41"]}, "outcome": "One saddle was found on the path.", "values": [{"quantity": "barrier", "definition": "The energy of the saddle less that of the adsorbed complex. The path itself starts 0.03 eV above the latter, and no barrier between those two was calculated.", "eV": {"r²SCAN+rVV10": 0.4, "CCSD(T) on a cluster": 0.58, "HSE06-D3(BJ)": 0.6, "rev-vdW-DF2": 0.31, "RPBE": 0.4, "ωB97M-V on a cluster": 0.62}, "agreement": "The slab's 3 methods with dispersion span 0.29 eV, or 72% of r²SCAN+rVV10's value.", "zero_point_term_to_add_eV": {"r²SCAN+rVV10": -0.01}}, {"quantity": "saddle's energy from the gas", "definition": "The energy of the saddle less that of the reactants apart. It's negative where the saddle lies below the gas's level.", "eV": {"r²SCAN+rVV10": 0.03, "CCSD(T) on a cluster": 0.46, "HSE06-D3(BJ)": 0.3, "rev-vdW-DF2": -0.17, "RPBE": 0.24, "ωB97M-V on a cluster": 0.43}, "agreement": "The slab's 3 methods with dispersion disagree on the sign, and span 0.47 eV.", "zero_point_term_to_add_eV": {"r²SCAN+rVV10": 0.0}}, {"quantity": "reverse barrier", "definition": "The energy of the saddle less that of the path's end.", "eV": {"r²SCAN+rVV10": 4.84, "CCSD(T) on a cluster": null, "HSE06-D3(BJ)": 4.91, "rev-vdW-DF2": 4.43, "RPBE": 5.98, "ωB97M-V on a cluster": null}, "agreement": "The slab's 3 methods with dispersion span 0.48 eV, or 10% of r²SCAN+rVV10's value.", "zero_point_term_to_add_eV": {"r²SCAN+rVV10": -0.03}}, {"quantity": "adsorption energy", "definition": "The energy of the adsorbed complex less that of the reactants apart. It's negative where the gas binds, before it reacts. Only places near the reacting sites were searched.", "eV": {"r²SCAN+rVV10": -0.37, "CCSD(T) on a cluster": -0.12, "HSE06-D3(BJ)": -0.29, "rev-vdW-DF2": -0.47, "RPBE": -0.16, "ωB97M-V on a cluster": -0.2}, "agreement": "The slab's 3 methods with dispersion agree on the sign, and span 0.18 eV, or 49% of r²SCAN+rVV10's value. RPBE, without dispersion, has the same sign as r²SCAN+rVV10.", "zero_point_term_to_add_eV": {"r²SCAN+rVV10": 0.01}}, {"quantity": "reaction energy", "definition": "The energy of the products apart less that of the reactants apart. It's negative where the step releases energy. The surface after was relaxed from this path's end, and may not be in its lowest form.", "eV": {"r²SCAN+rVV10": -4.49, "CCSD(T) on a cluster": null, "HSE06-D3(BJ)": -4.19, "rev-vdW-DF2": -4.29, "RPBE": -5.94, "ωB97M-V on a cluster": null}, "agreement": "The slab's 3 methods with dispersion agree on the sign, and span 0.30 eV, or 7% of r²SCAN+rVV10's value. RPBE, without dispersion, has the same sign as r²SCAN+rVV10.", "zero_point_term_to_add_eV": {"r²SCAN+rVV10": 0.03}}, {"quantity": "reaction energy before anything leaves", "definition": "The energy of the path's end less that of the reactants apart.", "eV": {"r²SCAN+rVV10": -4.81, "CCSD(T) on a cluster": null, "HSE06-D3(BJ)": -4.61, "rev-vdW-DF2": -4.6, "RPBE": -5.74, "ωB97M-V on a cluster": null}, "agreement": "The slab's 3 methods with dispersion agree on the sign, and span 0.21 eV, or 4% of r²SCAN+rVV10's value. RPBE, without dispersion, has the same sign as r²SCAN+rVV10.", "zero_point_term_to_add_eV": {"r²SCAN+rVV10": 0.03}}, {"quantity": "desorption energy of what leaves", "definition": "The energy of the products apart less that of the path's end. It includes the surface's relaxation afterwards, and no barrier to it was searched for.", "eV": {"r²SCAN+rVV10": 0.33, "CCSD(T) on a cluster": null, "HSE06-D3(BJ)": 0.42, "rev-vdW-DF2": 0.31, "RPBE": -0.19, "ωB97M-V on a cluster": null}, "agreement": "The slab's 3 methods with dispersion agree on the sign, and span 0.11 eV, or 33% of r²SCAN+rVV10's value. RPBE, without dispersion, has the opposite sign to r²SCAN+rVV10.", "zero_point_term_to_add_eV": {"r²SCAN+rVV10": -0.01}}], "rate_constants": {"about": "log₁₀ of rates in s⁻¹ over one saddle at one site, by harmonic transition-state theory. Each takes its method's energies, and r²SCAN+rVV10's quantum vibrations of the atoms that the zero-point terms cover, with those under 50 cm⁻¹ raised to that. The spread is that of the methods with dispersion. It isn't the whole error, since tunnelling, other paths, anharmonic motion and the other atoms' entropy are left out. None is given where a barrier is too low for the theory, or from a molecule that the method binds by under 3kT. They haven't been checked against measurements, and aren't rates of growth or etching.", "tables": [{"of": "From the gas over the saddle. It's for a free site and an ideal gas at 1 Torr, and holds while adsorbed molecules mostly desorb again. None is given where they would mostly fill the site.", "rates": [{"celsius": 25, "log10_per_second": {"r²SCAN+rVV10": 3.9, "CCSD(T) on a cluster": -3.5, "HSE06-D3(BJ)": -0.8, "rev-vdW-DF2": null, "RPBE": 0.3, "ωB97M-V on a cluster": -2.9}}, {"celsius": 250, "log10_per_second": {"r²SCAN+rVV10": 4.2, "CCSD(T) on a cluster": 0.0, "HSE06-D3(BJ)": 1.5, "rev-vdW-DF2": null, "RPBE": 2.2, "ωB97M-V on a cluster": 0.3}}, {"celsius": 600, "log10_per_second": {"r²SCAN+rVV10": 4.4, "CCSD(T) on a cluster": 1.9, "HSE06-D3(BJ)": 2.8, "rev-vdW-DF2": null, "RPBE": 3.2, "ωB97M-V on a cluster": 2.1}}]}, {"of": "From the adsorbed complex over the saddle. The molecule can desorb instead, so this doesn't rank gases by how readily they react.", "rates": [{"celsius": 25, "log10_per_second": {"r²SCAN+rVV10": 5.9, "CCSD(T) on a cluster": 2.8, "HSE06-D3(BJ)": 2.5, "rev-vdW-DF2": 7.5, "RPBE": 6.0, "ωB97M-V on a cluster": 2.1}, "spread_in_decades": 5.4}, {"celsius": 250, "log10_per_second": {"r²SCAN+rVV10": 8.8, "CCSD(T) on a cluster": null, "HSE06-D3(BJ)": 6.9, "rev-vdW-DF2": 9.7, "RPBE": 8.8, "ωB97M-V on a cluster": 6.6}}, {"celsius": 600, "log10_per_second": {"r²SCAN+rVV10": 10.3, "CCSD(T) on a cluster": null, "HSE06-D3(BJ)": 9.2, "rev-vdW-DF2": 10.9, "RPBE": null, "ωB97M-V on a cluster": null}}]}, {"of": "Backwards from the path's end over the saddle. The molecule can desorb instead, so this doesn't rank gases by how readily they react.", "rates": [{"celsius": 25, "log10_per_second": {"r²SCAN+rVV10": -69.2, "HSE06-D3(BJ)": -70.4, "rev-vdW-DF2": -62.3, "RPBE": null}, "spread_in_decades": 8.1}, {"celsius": 250, "log10_per_second": {"r²SCAN+rVV10": -34.2, "HSE06-D3(BJ)": -34.9, "rev-vdW-DF2": -30.2, "RPBE": null}, "spread_in_decades": 4.7}, {"celsius": 600, "log10_per_second": {"r²SCAN+rVV10": -15.5, "HSE06-D3(BJ)": -15.9, "rev-vdW-DF2": -13.2, "RPBE": null}, "spread_in_decades": 2.7}]}]}, "notes": ["A separate search over sites and conformers found no product of this equation alone that lies more than 0.05 eV below this path's.", "CCSD(T) on a cluster gave no energy for the path's end and the surface after the step. A closed shell or a doublet on the cluster can't stand for the slab's spin.", "ωB97M-V on a cluster gave no energy for the path's end and the surface after the step. A closed shell or a doublet on the cluster can't stand for the slab's spin."], "states": {"about": "All of these are r²SCAN+rVV10's, unless a key names another method. An atom's number is its place in the cell, and a bonded neighbour is any atom within about 1.3 times the sum of the covalent radii, which at a saddle can be a mere contact. Energies count from the surface before the step, with any arriving gas far away. An imaginary wavenumber is from DFT's curvature along a direction that the optimiser's model gave, so its size is a lower limit. Bader's charges are left out where their basins were doubtful, and on a slab with covalent bonds between like atoms, where their signs can mislead. Löwdin's are on another scale, and are too positive by the electrons that their orbitals miss, as their mean shows. Atoms' moments are Hirshfeld's. A slab's gap and edges are those of the whole thin slab at its k-points, surface states and underside included, so they aren't the material's own. Those points omit Γ, so they can overstate even the slab's gap, and serve only to compare states. Where a molecule has no bound empty level, its LUMO is a state of its box. The dipole is the whole cell's, and is positive where its positive end is on top.", "in_order": [{"state": "the surface before the step", "is": "a minimum", "lengths_Å": {"Si49–Ge41": 2.53}, "bonded_neighbours_Å": {"Ge41": "Si50 2.42, Si37 2.46, Si34 2.49, Si49 2.53", "Si49": "Cl73 2.06, Cl83 2.07, Cl81 2.08, Ge41 2.53"}, "loewdin_charges_e": {"Ge41": -0.08, "Si49": 0.87, "mean of all atoms": 0.04}, "gap_eV": {"r²SCAN+rVV10": 1.63, "HSE06-D3(BJ)": 2.08}, "band_edges_from_the_vacuum_eV": {"r²SCAN+rVV10": {"highest_filled": -6.35, "lowest_empty": -4.72}, "HSE06-D3(BJ)": {"highest_filled": -6.68, "lowest_empty": -4.59}}, "dipole_e_Å": -0.75}, {"state": "the arriving gas", "is": "an atom of Cl", "bonded_neighbours_Å": {"Cl85": "none"}, "loewdin_charges_e": {"Cl85": 0.01, "mean of all atoms": 0.01}, "moments_muB": {"molecule": 1.0, "Cl85": 1.0}}, {"state": "the adsorbed complex", "is": "a minimum off the path, the lowest that was found with the gas whole, which may lie at another site", "energy_eV": -0.37, "lengths_Å": {"Cl85–Cl73": 2.72, "Cl85–Cl75": 3.58}, "bonded_neighbours_Å": {"Cl73": "Si49 2.08", "Cl75": "Si51 2.05", "Cl85": "none"}, "loewdin_charges_e": {"Cl73": -0.1, "Cl75": -0.16, "Cl85": -0.19, "mean of all atoms": 0.04}, "moments_muB": {"cell": 1.0, "Cl85": 0.76, "Cl73": 0.16}, "gap_eV": {"r²SCAN+rVV10": 0.59, "HSE06-D3(BJ)": 1.21}, "dipole_e_Å": -1.04}, {"state": "the path's start", "is": "a minimum", "energy_eV": -0.34, "lengths_Å": {"Si49–Cl85": 4.29, "Si49–Ge41": 2.54}}, {"state": "the saddle", "is": "a saddle", "energy_eV": 0.03, "lengths_Å": {"Si49–Cl85": 3.01, "Si49–Ge41": 2.73}, "angles_deg": {"Ge41–Si49–Cl85": 135}, "imaginary_wavenumber_per_cm": 260, "bonded_neighbours_Å": {"Ge41": "Si50 2.45, Si37 2.47, Si34 2.50, Si49 2.73", "Si49": "Cl83 2.03, Cl73 2.04, Cl81 2.05, Ge41 2.73", "Cl85": "none"}, "loewdin_charges_e": {"Ge41": -0.08, "Si49": 0.96, "Cl85": -0.36, "mean of all atoms": 0.04}, "moments_muB": {"cell": 1.0, "Cl85": 0.48}, "gap_eV": {"r²SCAN+rVV10": 0.24, "HSE06-D3(BJ)": 0.4}, "dipole_e_Å": -1.18}, {"state": "the path's end", "is": "a minimum", "energy_eV": -4.81, "lengths_Å": {"Si49–Cl85": 2.02, "Si49–Ge41": 6.53}, "bonded_neighbours_Å": {"Ge41": "Si37 2.37, Si50 2.37, Si34 2.38", "Si49": "Cl81 2.02, Cl85 2.02, Cl83 2.02, Cl73 2.02", "Cl85": "Si49 2.02"}, "loewdin_charges_e": {"Ge41": -0.05, "Si49": 1.17, "Cl85": -0.2, "mean of all atoms": 0.05}, "moments_muB": {"cell": -1.0, "Ge41": -0.46}, "gap_eV": {"r²SCAN+rVV10": 0.78, "HSE06-D3(BJ)": 1.13}, "dipole_e_Å": -0.65}, {"state": "the surface after the step", "is": "a minimum", "bonded_neighbours_Å": {"Ge41": "Si37 2.37, Si50 2.37, Si34 2.38"}, "loewdin_charges_e": {"Ge41": -0.05, "mean of all atoms": 0.04}, "moments_muB": {"cell": -1.0, "Ge41": -0.46}, "gap_eV": {"r²SCAN+rVV10": 0.77, "HSE06-D3(BJ)": 1.12}, "band_edges_from_the_vacuum_eV": {"r²SCAN+rVV10": {"highest_filled": -5.65, "lowest_empty": -4.87}, "HSE06-D3(BJ)": {"highest_filled": -5.87, "lowest_empty": -4.75}}, "dipole_e_Å": -0.65}, {"state": "the leaving gas", "is": "a molecule of SiCl₄", "lengths_Å": {"Si49–Cl85": 2.02}, "bonded_neighbours_Å": {"Si49": "Cl73 2.02, Cl85 2.02, Cl83 2.02, Cl81 2.02", "Cl85": "Si49 2.02"}, "loewdin_charges_e": {"Si49": 1.19, "Cl85": -0.2, "mean of all atoms": 0.08}, "homo_lumo_gap_eV": {"r²SCAN+rVV10": 7.08, "HSE06-D3(BJ)": 7.89}}]}, "structures": {"about": "Positions in Å of the reacting groups and the atoms that hold them, with the vacuum along +z. The minima and saddles are r²SCAN+rVV10's. The slab is periodic in its plane, so two bonded atoms may be printed a cell apart.", "the path's start": "Si34 2.76 8.11 12.61; Si37 5.40 5.45 12.42; Ge41 4.21 6.77 14.12; Si49 3.54 6.29 16.52; Si50 6.24 7.74 15.01; Cl73 3.11 8.28 16.73; Cl81 5.36 5.80 17.37; Cl83 2.29 5.49 17.96; Cl85 5.32 8.93 19.39", "the saddle": "Si34 2.78 8.10 12.63; Si37 5.40 5.46 12.44; Ge41 4.23 6.77 14.17; Si49 3.70 6.46 16.83; Si50 6.30 7.74 15.04; Cl73 3.09 8.39 16.60; Cl81 5.49 5.58 17.32; Cl83 2.32 5.56 18.01; Cl85 4.55 7.87 19.34", "the path's end": "Si34 2.73 8.17 12.43; Si37 5.44 5.41 12.26; Ge41 4.18 6.78 13.72; Si49 3.55 4.88 19.94; Si50 5.98 7.62 15.01; Cl73 2.53 6.10 18.67; Cl81 5.53 5.06 19.60; Cl83 2.97 2.97 19.62; Cl85 3.13 5.41 21.84"}, "notes_on_the_results": {"doubts": ["The layer is crowded, with a Cl of the reacting atom 3.07 Å from another atom's, and the energies include that strain or its relief."]}, "run_times": ["r²SCAN+rVV10 relaxation, with the learned potential PET-MAD choosing the steps, 14 runs (80 to 85 atoms): 26 to 526 s each on 16 vCPUs (AMD EPYC, Intel Xeon).", "r²SCAN+rVV10 single point, with a search for lower electronic states, 17 runs (80 to 85 atoms): 52 to 413 s each on 16 vCPUs (AMD EPYC, Intel Xeon, Intel Xeon Platinum 8488C).", "search for the lowest product with the learned potential PET-MAD and D3(BJ), 3 runs (82 to 85 atoms): 79 to 231 s each on 16 vCPUs (AMD EPYC, Intel Xeon).", "r²SCAN+rVV10 relaxation of a molecule in the DFT code, with the learned potential PET-MAD choosing the steps, 4 runs (1 to 5 atoms): 10 to 75 s each on 8 vCPUs (AMD EPYC).", "r²SCAN+rVV10 single point of a molecule in the DFT code, with a search for lower electronic states, 4 runs (1 to 5 atoms): 13 to 127 s each on 8 vCPUs (AMD EPYC).", "relaxations with the learned potential PET-MAD and D3(BJ) (84 atoms): 232 s on 8 vCPUs (AMD EPYC).", "search for the step's paths with the learned potential PET-MAD and D3(BJ) (85 atoms): 507 s on 16 vCPUs (AMD EPYC).", "starts for a second search with the learned potential PET-MAD and D3(BJ) (85 atoms): 157 s on 8 vCPUs (AMD EPYC).", "searches for saddles and their ends with a learned potential, and not DFT (85 atoms): 72 s on one shared H100.", "single points on a second search's paths with the learned potential PET-MAD and D3(BJ) (85 atoms): 39 s on 4 vCPUs (AMD EPYC).", "r²SCAN+rVV10 search for saddles and their ends in the DFT code, with the learned potential PET-MAD choosing the steps (85 atoms): 1,635 s on 16 vCPUs (AMD EPYC).", "first guesses at the step's saddles with the learned potential PET-MAD and D3(BJ) (85 atoms): 101 s on 16 vCPUs (Intel Xeon).", "relaxations with a learned potential, and not DFT (80 atoms): 7 s on one shared H100.", "checks of the proposed structures with the learned potential PET-MAD and D3(BJ) (85 atoms): 32 s on 8 vCPUs (AMD EPYC).", "rev-vdW-DF2 single point of a molecule in the DFT code, with a search for lower electronic states, 2 runs (1 to 5 atoms): 12 to 102 s each on 8 vCPUs (AMD EPYC).", "RPBE single point of a molecule in the DFT code, with a search for lower electronic states, 2 runs (1 to 5 atoms): 7 to 35 s each on 8 vCPUs (AMD EPYC).", "HSE06-D3(BJ) single point of a molecule in the DFT code, with a search for lower electronic states, 2 runs (1 to 5 atoms): 13 to 33 s each on 8 vCPUs (AMD EPYC).", "rev-vdW-DF2 single point, with a search for lower electronic states (84 atoms): 83 s on 16 vCPUs (Intel Xeon).", "RPBE single point, with a search for lower electronic states (84 atoms): 51 s on 16 vCPUs (AMD EPYC).", "HSE06-D3(BJ) single point, with a search for lower electronic states (84 atoms): 20 s on one H200.", "rev-vdW-DF2 single points on 4 structures in the DFT code, with a search for lower electronic states (85 atoms): 602 s on 16 vCPUs (Intel Xeon).", "RPBE single points on 4 structures in the DFT code, with a search for lower electronic states (85 atoms): 291 s on 16 vCPUs (AMD EPYC).", "HSE06-D3(BJ) single points on 4 structures in the DFT code, with a search for lower electronic states (85 atoms): 61 s on one H200.", "r²SCAN+rVV10 force constants by finite differences in the DFT code, 5 runs (80 to 85 atoms): 636 to 1,390 s each on 16 vCPUs (AMD EPYC, Intel Xeon).", "r²SCAN+rVV10 force constants by finite differences in the DFT code, 2 runs (1 to 5 atoms): 55 to 80 s each on 8 vCPUs (AMD EPYC).", "search for open lines to the bond with the learned potential PET-MAD and D3(BJ) (85 atoms): 918 s on 16 vCPUs (AMD EPYC).", "r²SCAN+rVV10 search for a direct attack in the DFT code, with the learned potential PET-MAD choosing the steps, 5 runs (85 atoms): 1,815 to 5,569 s each on 16 vCPUs (AMD EPYC, Intel Xeon).", "single points of a molecule or a capped cluster in HSE06-D3(BJ), ωB97M-V, r²SCAN+rVV10, in a triple-zeta basis, in the DFT code, 5 runs (1 to 18 atoms): 4 to 134 s each on 8 vCPUs (AMD EPYC, Intel Xeon).", "CCSD(T) of a molecule or a capped cluster in a triple-zeta basis, with MP2 in a quadruple-zeta one, in the DFT code (17 atoms): 83 s on 16 vCPUs (AMD EPYC).", "CCSD(T) of a molecule or a capped cluster in a triple-zeta basis, with MP2 in a quadruple-zeta one, in the DFT code, 2 runs (1 to 5 atoms): 3 to 25 s each on 8 vCPUs (AMD EPYC, Intel Xeon).", "CCSD(T) of a molecule or a capped cluster in a triple-zeta basis, with MP2 in a quadruple-zeta one, in the DFT code, 2 runs (18 atoms): 653 to 1,466 s each on 32 vCPUs (AMD EPYC, Intel Xeon)."]}